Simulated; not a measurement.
{"formula": "Li2WO4", "space_group": "R-3", "property": "large polarons", "method": {"name": "r²SCAN, by Fröhlich's model and Feynman's solution of it, from the band masses, the Born charges and the vibrations at Γ", "program": "dft", "known_error": "In our tests on six simple semiconductors and halides, the electrons' coupling lay within 20% of the value that follows from measurements in five (listed by Devreese, arXiv:cond-mat/0004497) and was half of it in CuCl (whose measured phonon we took from memory), and holes, edges of d or f bands and compounds of Pb, Bi or Po weren't tested."}, "notes": ["Spin–orbit coupling is left out. Where an edge is made of the levels of W, other than s levels, it can change that carrier's mass severalfold, and the other values change with the mass.", "Masses are in electron masses, at the polar phonons' energy from each band edge, and α is the Fröhlich coupling. The model leaves out short-range forces, which can trap a carrier whatever its α.", "Here k is in the reciprocal vectors of the cell that is given.", "The remaining notes are on the crystal's structure and ground state.", "In a wide-gap oxide of Ti, V, Nb, Ta, Mo or W, the gap in r²SCAN is typically 0 to 15% below the measured edge of absorption, by our tests."], "values": {"electron_frohlich_coupling": 8.68, "electron_polaron_binding_meV": null, "electron_polaron_mass_m_e": null, "hole_frohlich_coupling": 7.59, "hole_polaron_binding_meV": null, "hole_polaron_mass_m_e": null, "mean_longitudinal_polar_phonon_meV": 77}, "structure": {"cell": {"a": 14.336, "c": 9.553}, "sites": [["Li", "18f", 0.0191, 0.2112, 0.4135], ["Li", "18f", 0.0241, 0.2148, 0.085], ["W", "18f", 0.0202, 0.2157, 0.7493], ["O", "18f", 0.0008, 0.3287, 0.7477], ["O", "18f", 0.0913, 0.2166, 0.9034], ["O", "18f", 0.0884, 0.2143, 0.5942], ["O", "18f", 0.098, 0.2073, 0.2495]], "relaxed_in": "r²SCAN", "starting_structure": "a measured one from the Crystallography Open Database"}, "ground_state": {"method": "r²SCAN", "program": "dft", "energy_above_hull_meV_per_atom": 0, "magnetic_order": "none"}, "notes_on_the_results": {"notes": ["ε∞ is 2.70 and ε₀ is 4.96, and 1/ε∞ − 1/ε₀, as a mean over directions, is 0.169. The longitudinal polar modes that screen most lie between 50 and 115 meV.", "Electrons, at a point near k = (0.04, 0.96, 0.01): the conductivity mass is 35, and α uses ⟨√m⟩² = 14. Summed over the polar modes, α is 8.68, and with a mean phonon of 77 meV the length √(ħ/2mω) is 1.9 Å. The polaron is bound by 839 meV, and its mass is 2000. The polaron's binding and mass count as no value, since so strongly coupled a carrier may well trap itself and hop, which a large polaron's model doesn't describe. Many carriers would lie further from the edge than the band was followed, so the conductivity mass and the polaron's mass are rough.", "Holes, at Γ: the conductivity mass is 14, and α uses ⟨√m⟩² = 11, over 2 bands. Summed over the polar modes, α is 7.59, and with a mean phonon of 77 meV the length √(ħ/2mω) is 2.1 Å. The polaron is bound by 694 meV, and its mass is 400. With the band's anisotropy, the coupling adds to the polaron's mass, to first order, as α = 8.97 would in a round band. The bands' mixing, which is left out, would make the polaron heavier. By direction and band, the masses run from about 2.2 to 43 or more, so one mass stands for them only roughly. The polaron's binding and mass count as no value, since so strongly coupled a carrier may well trap itself and hop, which a large polaron's model doesn't describe. Many carriers would lie further from the edge than the band was followed, so the conductivity mass and the polaron's mass are rough.", "Each band within 0.12 eV of an edge is calculated out to 0.4 Å⁻¹ from it, and interpolated smoothly between the calculated directions. The conductivity mass is from the carriers' mean squared speed in those bands, by Boltzmann's weights. Their kT is set to two fifths of the phonons' energy, so that a parabolic band's current would be carried at that energy.", "For the coupling and the range of masses, a band is taken as a parabola in each direction, which understates α and the polaron's mass where it flattens further out. Where it doesn't reach the phonons' energy, the parabola is fitted where it comes nearest to that, and is rough. In the coupling, a split-off band counts by its Boltzmann factor at 300 K, or is left out if it's over 0.04 eV away and flat in some direction. A polaron's mass is the conductivity mass times the factor that Feynman's whole solution gives for the ellipsoid that best fits its band."]}, "run_times": {"this_property": ["r²SCAN DFPT Γ-point phonons, permittivity and Born charges with their ground state (42 atoms, 3×3×3 k-mesh, further k-points of its own for the field's response): 85 s on 16 vCPUs (AMD EPYC).", "r²SCAN single point with band energies, 2 runs (42 atoms, 3×3×3 k-mesh): 27 s (bands at 77 k-points) and 51 s (bands at 392 k-points) on 16 vCPUs (AMD EPYC).", "Together these used 43 vCPU-minutes."]}}